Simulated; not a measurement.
{"formula": "SrV3O8", "space_group": "C2/m", "property": "lattice thermal conductivity", "of": {"temperature_K": 300}, "method": {"name": "harmonic phonons by finite displacements in r²SCAN+U", "program": "Our DFT code for the forces and phonopy 4.13 for the interpolation, with our own scripts for the force constants and sums", "known_error": "In our tests of r²SCAN, 11 of 136 crystals with a measured structure had an imaginary mode, and in 7 crystals whose lowest mode was at 20i to 73i cm⁻¹, VASP's lay within 9 cm⁻¹ of it."}, "notes": ["Wavevectors q are in the reciprocal axes of the conventional cell.", "The remaining notes are on the crystal's structure and ground state.", "r²SCAN+U can choose the wrong magnetic order, or give one to a crystal that really has none.", "A U can give moments to a compound with one d electron that really has none, as it does the metal SrVO₃, and VO₂, whose ions really pair."], "caution": "Some of these results are doubtful; see the notes after them.", "structure": {"cell": {"a": 8.429, "b": 5.587, "c": 7.197, "beta": 93.03}, "sites": [["Sr", "2a", 0, 0, 0], ["V", "2c", 0, 0, 0.5], ["V", "4i", 0.3689, 0, 0.7169], ["O", "4i", 0.2158, 0, 0.5473], ["O", "4i", 0.3, 0, 0.927], ["O", "8j", -0.0198, 0.2412, 0.697]], "relaxed_in": "r²SCAN+U (U = 1 eV on V)", "starting_structure": "a calculated one from the Open Quantum Materials Database"}, "values": {"conductivity_W_per_m_K": null}, "ground_state": {"method": "r²SCAN+U", "program": "our DFT code", "energy_above_hull_meV_per_atom": 10, "magnetic_order": "ferromagnetic", "kind_of_order_is_decided_in_this_method": false}, "notes_on_the_results": {"notes": ["No conductivity was calculated, since the Boltzmann equation needs every phonon to be real.", "There are imaginary modes at 3 of the 6 wavevectors that were calculated. The lowest calculated mode is 58i cm⁻¹ at q = (1, 0, 1/2). It has 64% of its kinetic energy on Sr and 32% on O, and moves the atoms mostly along b. Sr moves furthest. So the crystal would distort at 0 K, unless zero-point motion prevents it. Heat can make such a structure stable, which harmonic phonons can't show.", "The remaining notes are on the crystal's structure and ground state.", "The magnetic order is undecided, since the lowest states are too close to rank with confidence.", "The gap depends on the order: in r²SCAN+U and on the same k-points, another state, with opposed spins and no net moment, has a gap that is 0.17 eV wider."]}, "run_times": {"this_property": ["Our DFT code, r²SCAN+U single point, 101 runs (spin-polarised): from 23 s (12 atoms, 384 k-points) to 2.7 min (24 atoms, 192 k-points) on 16 vCPUs (AMD EPYC), summing to 2.6 h.", "Our DFT code, PBEsol+U single point, 6 runs (12 atoms, spin-polarised): from 5 s (36 k-points, light settings) to 26 s (256 k-points) on 4 vCPUs, summing to 91 s.", "Our DFT code, PBEsol+U search for the lowest filling of the orbitals, 2 runs (12 atoms, 18 k-points, spin-polarised, light settings): 3 to 66 s each on 4 vCPUs (Intel Xeon).", "Our DFT code, PBEsol+U relaxation (12 atoms, 120 k-points, spin-polarised, 7 steps): 13 s on 16 vCPUs (AMD EPYC).", "Our DFT code, PBEsol+U single point with band energies (12 atoms, 240 k-points, bands at 233 k-points, spin-polarised): 14 s on 16 vCPUs (AMD EPYC).", "Our DFT code, PBEsol+U single point with band energies (12 atoms, 240 k-points, bands at 18 k-points, spin-polarised): 22 s on 4 vCPUs (Intel Xeon 6975P-C).", "Our DFT code, PBEsol+U DFPT permittivity and Born charges with their ground state (12 atoms, 144 k-points, 576-point k-mesh for the field's response in a reduced basis, 1,152-point k-mesh for the sum of the electric susceptibility, spin-polarised): 5.9 min on 16 vCPUs (Intel Xeon).", "phonopy, phonon spectrum and thermal properties from given force constants (12 atoms): 6 s on 4 vCPUs (Intel Xeon).", "phonopy, phonon density of states from given force constants (12 atoms): 3 s on 4 vCPUs (Intel Xeon).", "Together these used 43 vCPU-hours."]}}